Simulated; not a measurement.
{"formula": "Pt2NiSn", "space_group": "I4/mmm", "property": "plasma frequency and Fermi velocity", "method": {"name": "r²SCAN", "program": "The DFT code and BoltzTraP2 26.3.1", "known_error": "In our tests on 28 metals, its plasma frequencies missed the measured ones by 13% in the median and were mostly too high, most of all in the magnets Fe and FeSn, at 1.7 and 2.6 times the measured."}, "notes": ["BoltzTraP2 interpolated the bands from 2601 irreducible k-points. The sums over the Fermi surface are at 300 K, without spin–orbit coupling. The plasma frequency is Drude's, unscreened. All electrons are taken to have one mean free path λ, which isn't calculated. Correlations that make electrons heavier are left out.", "These are the figures of the magnetic order that is given, and can change much with that order."], "caution": "The crystal's structure or ground state is in some doubt; see the notes after the results.", "values": {"plasma_frequency_eV": 3.62, "rms_fermi_velocity_1e5_m_per_s": 4.36, "resistivity_times_mean_free_path_1e-16_ohm_m2": 19.0, "lowest_plasma_frequency_eV": 3.07, "highest_plasma_frequency_eV": 4.51, "resistivity_times_mean_free_path_along_best_axis_1e-16_ohm_m2": 13.4, "resistivity_times_mean_free_path_along_worst_axis_1e-16_ohm_m2": 24.1}, "structure": {"cell": {"a": 4.003, "c": 7.567}, "sites": [["Pt", "4d", 0, 0.5, 0.25], ["Ni", "2a", 0, 0, 0], ["Sn", "2b", 0, 0, 0.5]], "relaxed_in": "r²SCAN", "starting_structure": "a calculated one from the Alexandria database"}, "ground_state": {"method": "r²SCAN", "program": "dft", "energy_above_hull_meV_per_atom": 60, "magnetic_order": "antiferromagnetic", "kind_of_order_is_decided_in_this_method": false}, "notes_on_the_results": {"notes": ["The plasma frequency is 3.07 eV in the ab plane and 4.51 along c, with a root mean square of 3.62. On their own k-mesh, these sums have 0.40 states per eV and atom at the Fermi level.", "The resistivity times λ is 24.1 × 10⁻¹⁶ Ω m² in the ab plane and 13.4 along c, with a harmonic mean of 19.0.", "The remaining notes are on the crystal's structure and ground state.", "Another structure of this formula, one built by analogy with a form of Pt₂NiGe, in space group P4/mmm, lies 40 meV per atom below the crystal.", "The magnetic order is undecided, since the lowest states are too close to rank with confidence. Only some starts reach its moments, and DFT often gives such a metal moments that the real one lacks, so this one's may not be real."]}, "run_times": {"this_property": ["r²SCAN single point with band energies, 13 runs (8 atoms, 1,728 k-points, spin-polarised): from 16 s (bands at 72 k-points) to 43 s (bands at 651 k-points) on 16 vCPUs, summing to 5.8 min.", "BoltzTraP2, band interpolation and Boltzmann transport, 5 runs (8 atoms): from 10 s (16 bands, 72 irreducible k-points) to 55 s (16 bands, 2,601 irreducible k-points) on 4 vCPUs (Intel Xeon), summing to 1.7 min.", "Together these used 1.7 vCPU-hours."]}}